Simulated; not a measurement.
{"formula": "BaLaZn4", "space_group": "Imm2", "property": "relaxed structure and formation energy", "method": {"name": "r²SCAN", "program": "dft", "known_error": "On alloys and other crystals with few anions or none in our tests, it missed measured formation enthalpies by 0.05 eV per atom and volumes by 1.5% on average. Its competing phases and elements may have used any of our builds. Put on one zero, their energies agreed within 0.13 meV per atom in nine of ten, but about one magnetic run in fifty ended in another state."}, "notes": ["The hull is built from a list of measured and predicted phases of these elements, in the same method. Most of those were relaxed by a learned potential and then loosely by DFT, which in a few left the potential's cell as it was.", "The states at the Fermi level are averaged over about 0.1 eV.", "A label such as Zn1 counts that element's sites, in the structure's order.", "The formation energy is relative to bcc Ba, double hcp La and hcp Zn."], "caution": "Some of these results are doubtful; see the notes after them.", "structure": {"cell": {"a": 4.657, "b": 7.965, "c": 7.842}, "sites": [["Ba", "2a", 0, 0, 0], ["La", "2b", 0, 0.5, 0.0742], ["Zn", "4d", 0, 0.1778, 0.377], ["Zn", "4d", 0, 0.29, 0.7113]], "relaxed_in": "r²SCAN", "before_relaxation": {"source": "a calculated one from the Open Quantum Materials Database", "space_group": "Imm2", "cell": {"a": 4.715, "b": 7.828, "c": 7.851}, "sites": [["Ba", "2a", 0, 0, 0], ["La", "2b", 0, 0.5, 0.0829], ["Zn", "4d", 0, 0.1787, 0.3836], ["Zn", "4d", 0, 0.302, 0.715]]}}, "values": {"formation_energy_eV_per_atom": -0.27, "energy_above_hull_meV_per_atom": 50, "cohesive_energy_eV_per_atom": 2.25, "band_gap_eV": 0.0, "states_at_fermi_level_per_eV_per_atom": 0.73, "unenhanced_sommerfeld_coefficient_mJ_per_K2_per_mol_of_atoms": 1.71, "density_g_per_cm3": 6.14, "volume_Å3_per_atom": 24.24, "magnetic_order": "none", "dimensions_of_bonding": 3, "is_polar": true, "nearest_neighbours_Å": {"Zn–Zn": 2.68, "La–Zn": 3.13, "Ba–Zn": 3.23}, "neighbours": {"Ba": "12 Zn at 3.23 to 3.60 Å and 4 La (2 at 4.02 and 2 at 4.07 Å)", "La": "12 Zn at 3.13 to 3.50 Å and 4 Ba (2 at 4.02 and 2 at 4.07 Å)", "Zn1": "4 Zn (2 at 2.68, 1 at 2.77 and 1 at 2.83 Å), 3 La (2 at 3.13 and 1 at 3.50 Å) and 3 Ba (1 at 3.28 and 2 at 3.60 Å)", "Zn2": "3 Zn (2 at 2.68 and 1 at 2.77 Å), 3 Ba (1 at 3.23 and 2 at 3.31 Å) and 3 La (1 at 3.30 and 2 at 3.45 Å) [1 more Zn at 3.35 Å]"}, "lowest_mixture_of_other_formulas": [{"formula": "LaZn4", "space_group": "Cmcm", "share_of_atoms": 0.625, "formation_energy_eV_per_atom": -0.372, "structure_is_from": "the Materials Project"}, {"formula": "Ba2Zn", "space_group": "I4/mmm", "share_of_atoms": 0.25, "formation_energy_eV_per_atom": -0.149, "structure_is_from": "the Materials Project"}, {"formula": "LaZn2", "space_group": "Imma", "share_of_atoms": 0.125, "formation_energy_eV_per_atom": -0.4, "structure_is_from": "the Materials Project"}], "energy_above_that_mixture_meV_per_atom": 50}, "notes_on_the_results": {"notes": ["DFT reaches this structure both by itself and after a learned potential has taken the relaxation's first steps. No distortion of lower symmetry was looked for, except any that an order of spins or orbitals brings, so the crystal may be unstable against one.", "Another structure of this formula, one built by analogy with a form of LaScZn₄, in space group P6/mmm, lies 46 meV per atom below the crystal. That structure has a formation energy of −0.317 eV per atom and 25.5 Å³ per atom, and is listed with 6 atoms in its primitive cell. On its own mesh of k-points, that structure's gap is zero in r²SCAN.", "No lower state came from starting with parallel spins."]}, "run_times": {"relaxation_and_ground_state": ["The learned potential PET-MAD, first guess at the structure, which DFT may not use (6 atoms): 15 s on 4 vCPUs (AMD EPYC).", "r²SCAN single point, 6 runs (6 atoms): from 13 s (256 k-points, light settings) to 30 s (720 k-points) on 4 vCPUs (Intel Xeon), summing to 2.2 min.", "r²SCAN relaxation, 2 runs (6 atoms): 16 s (96 k-points, 4 steps) and 46 s (288 k-points, 8 steps) on 4 vCPUs (Intel Xeon).", "r²SCAN single point with band energies (6 atoms, 320 k-points, bands at 231 k-points): 17 s on 16 vCPUs (Intel Xeon).", "Together these used 19 vCPU-minutes."]}}